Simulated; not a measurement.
{"reaction": "B(OiPr)3 + H2O → B(OH)(OiPr)2 + iPrOH", "what": "Exchange of OiPr in triisopropoxyborane with H2O, in the gas", "ligands": {"OiPr": "isopropoxo", "OH": "hydroxo"}, "about": "Each species is calculated as one uncharged molecule in vacuum, in its lowest form found, whatever its form in a real solid, liquid or vapour. Molecules are chosen to fill series, and some have never been made.", "series": ["Exchange of OiPr in M(OiPr)3 with H2O, in the gas", "Exchange of X in BX3 with H2O, in the gas", "Exchange of OiPr in B(OiPr)3 with a co-reactant, in the gas"], "method": {"program": "The DFT code, in Gaussian basis sets, with all electrons and scalar relativity (X2C).", "structures": "Shapes, conformers and spins were searched with the learned potential OrbMol-v2. The lowest few of each spin were then relaxed in PBE0-D3(BJ), which also gave the harmonic vibrations. That used x2c-TZVPPall on C and H, and the energies' basis on other atoms.", "energies": "Single points on those structures, each with a search for lower electronic states, in x2c-TZVPPall (quadruple zeta from K on) with added diffuse functions, and with no counterpoise correction. Open shells are unrestricted, and so is a singlet where that lowers it. Each species has the spin that is lowest in ωB97M-V, which is the main method. ωB97M(2) is a double hybrid.", "CCSD(T)": "On restricted Hartree–Fock orbitals, in x2c-TZVPPall, plus MP2's change on going to x2c-QZVPPall with added diffuse functions. Hf to Hg instead have cc-pwCVTZ-PP and cc-pwCVQZ-PP, with core potentials. The valence is correlated, with any shells just under it, and the rest is frozen. It isn't extrapolated to a complete basis.", "thermal_terms": "An ideal gas at 1 bar, of rigid rotors with PBE0-D3(BJ)'s unscaled harmonic vibrations. The entropy of modes under about 100 cm⁻¹ is damped by Grimme's formula. Only one conformer counts, so entropies and free energies of floppy molecules are rough. All the methods share these terms, and the spin–orbit shift.", "charges_and_bond_orders": "Intrinsic charges and spin populations come from the DFT code's own form of intrinsic atomic orbitals, and bond orders are Wiberg–Mayer indices in similar orbitals.", "spin_orbit_coupling": "Only degenerate radicals' first-order lowering is counted, from their PBE0 orbitals, or for a free atom from the DFT code's built-in PBE atom."}, "check_against_measurements": "This reaction counts as unchecked, as the check had too few cases like it. On 30 measured exchange enthalpies (nearly all the mean, per ligand, of replacing all of a centre's halides, methyls or hydrides with HF or water), ωB97M-V is off by a mean of 5 kJ/mol (11%), and passes the marks that were set beforehand.", "check_of_the_search": "Of 139 random reactions that were searched again, with 2.5 times the effort and other random starts, 0 of 263 species and 2 of 32 saddles came out over 4 kJ/mol lower. The largest fall in a barrier was 41 kJ/mol (13%). The reaction enthalpies moved by a mean of 0.1 kJ/mol (0.04%). That leaves out 1 whose repeat hadn't ended.", "products_less_reactants": {"enthalpy_at_298_K_kJ_per_mol": {"ωB97M-V": 8.3, "PBE0-D3(BJ)": 5.7, "r²SCAN-D4": 6.1, "ωB97M(2)": 8.6, "CCSD(T)": 10.0}, "agreement": "The 5 values agree on its sign. They span 4 kJ/mol, or 52% of ωB97M-V's.", "its_parts_kJ_per_mol": {"ωB97M-V electronic energy": 6.4, "spin–orbit shift": 0.0, "PBE0-D3(BJ) zero-point energy": 6.3, "heating to 298 K": -4.4}, "PBE0-D3(BJ)_entropy_at_298_K_J_per_mol_K": 44, "ωB97M-V_Gibbs_energy_at_1_bar_kJ_per_mol": {"298 K": -5, "500 K": -16, "700 K": -27}, "D3(BJ)_dispersion's_part_of_PBE0's_value_kJ_per_mol": 7.4}, "barrier": {"path": "One step, in the reactant's spin, in which one molecule of the co-reactant binds to the centre, and passes a hydrogen to the leaving ligand's donor atom. No other mechanism was searched, and one may be faster. Any complex of the two reactants isn't calculated here. Where a Lewis acid meets a base such as NH3 or H2O, the barrier from their complex can be higher by 100 kJ/mol or more.", "search": "It's the lowest found in 48 tries with the learned potential OrbMol-v2, refined in PBE0-D3(BJ). Only the potential's own saddle, which lies close by, was followed downhill to both sides.", "check_against_measurements": "This kind of step is unchecked, as the check had no such case. A check on 9 measured activation energies (of β-hydride elimination from alkyls of B, Al and Ga, and of the decay of SiH4, Si2H6 and GeH4) missed its marks, as only 5 gave a saddle in PBE0. With ωB97M-V added for such saddles, 9 of the same cases give one, and ωB97M-V is off by a mean of 10 kJ/mol (6.3%), and most on Si2H6, whose saddle lies under its products. Its changes between like molecules are 83% off, and too few are clear for a verdict.", "from_the_separate_reactants_to_the_saddle_without_tunnelling": {"enthalpy_at_298_K_kJ_per_mol": {"ωB97M-V": 89.1, "PBE0-D3(BJ)": 84.2, "r²SCAN-D4": 80.8, "ωB97M(2)": 94.0, "CCSD(T)": 94.6}, "agreement": "The 5 values agree on its sign. They span 14 kJ/mol, or 16% of ωB97M-V's.", "its_parts_kJ_per_mol": {"ωB97M-V electronic energy": 95.6, "spin–orbit shift": 0.0, "PBE0-D3(BJ) zero-point energy": -0.6, "heating to 298 K": -5.9}, "PBE0-D3(BJ)_entropy_at_298_K_J_per_mol_K": -153, "ωB97M-V_Gibbs_energy_at_1_bar_kJ_per_mol": {"298 K": 135, "500 K": 166, "700 K": 197}, "D3(BJ)_dispersion's_part_of_PBE0's_value_kJ_per_mol": -12.1}, "saddle_in_PBE0-D3(BJ)": {"imaginary_wavenumber_cm⁻¹": 1216, "breaking": [{"bond": "O–H", "length_Å": 1.208, "order": 0.4}, {"bond": "B–O", "length_Å": 1.574, "order": 0.64}], "forming": [{"bond": "O–H", "length_Å": 1.217, "order": 0.39}, {"bond": "B–O", "length_Å": 1.611, "order": 0.6}], "moving_hydrogen's_intrinsic_charge_e": 0.41, "centre's_intrinsic_charge_e": 0.65, "atoms_Å": "B 0.000 0.000 0.000; C 2.079 2.609 1.144; C 2.022 1.152 0.733; C 3.307 0.686 0.079; O 0.950 0.990 -0.180; H 1.143 2.908 1.619; H 2.897 2.784 1.846; H 2.235 3.240 0.266; H 1.837 0.545 1.626; H 4.153 0.800 0.759; H 3.228 -0.363 -0.206; H 3.504 1.276 -0.820; C -2.492 0.895 -2.520; C -1.050 0.784 -2.076; C -0.147 0.268 -3.179; O -1.013 -0.091 -0.960; H -3.117 1.272 -1.708; H -2.873 -0.085 -2.817; H -2.584 1.573 -3.370; H -0.689 1.769 -1.763; H -0.167 0.938 -4.041; H 0.882 0.199 -2.824; H -0.477 -0.721 -3.505; C -2.295 -0.391 3.082; C -1.944 0.198 1.736; C -2.127 1.698 1.688; O -0.576 -0.101 1.462; H -1.673 0.048 3.865; H -2.145 -1.472 3.089; H -3.341 -0.192 3.321; H -2.558 -0.262 0.954; H -3.172 1.959 1.863; H -1.516 2.180 2.454; H -1.832 2.092 0.714; O 0.598 -1.472 0.269; H -0.127 -1.201 1.197; H 0.191 -2.069 -0.363"}}, "rates": {"method": "Transition-state theory for this one path, with no tunnelling or recrossing, for a free precursor molecule in 100 Pa of the co-reactant. It's capped where the step or its reverse would outrun the collisions of hard spheres 5 Å across. Where the two bind by over about 90 kJ/mol, most of the precursor can be held as their complex, and reacts more slowly than this. It's the forward rate alone, in the high-pressure limit, so a small molecule at a reactor's pressure can be far slower, and a surface far faster. The rates aren't checked against measurements, and an error of 10 kJ/mol changes one 8-fold at 300 °C. The methods share their entropies, whose error can be tenfold too, and isn't in the spread.", "200 °C": {"log10_of_the_rate_per_s": {"ωB97M-V": -7.9, "PBE0-D3(BJ)": -7.3, "r²SCAN-D4": -7.0, "ωB97M(2)": -8.4, "CCSD(T)": -8.5}, "spread_across_methods_in_powers_of_ten": 1.5, "in_ωB97M-V": {"set_by": "the saddle", "ΔH_kJ_per_mol": 89, "log10_of_the_prefactor_of_exp(−ΔH/RT)_per_s": 1.9}}, "300 °C": {"log10_of_the_rate_per_s": {"ωB97M-V": -6.1, "PBE0-D3(BJ)": -5.7, "r²SCAN-D4": -5.3, "ωB97M(2)": -6.5, "CCSD(T)": -6.6}, "spread_across_methods_in_powers_of_ten": 1.3, "in_ωB97M-V": {"set_by": "the saddle", "ΔH_kJ_per_mol": 89, "log10_of_the_prefactor_of_exp(−ΔH/RT)_per_s": 2.0}}, "400 °C": {"log10_of_the_rate_per_s": {"ωB97M-V": -4.8, "PBE0-D3(BJ)": -4.5, "r²SCAN-D4": -4.2, "ωB97M(2)": -5.2, "CCSD(T)": -5.3}, "spread_across_methods_in_powers_of_ten": 1.1, "in_ωB97M-V": {"set_by": "the saddle", "ΔH_kJ_per_mol": 90, "log10_of_the_prefactor_of_exp(−ΔH/RT)_per_s": 2.2}}}, "species": [{"species": "B(OiPr)3", "name": "triisopropoxyborane", "formula": "C9H21BO3", "spin": "singlet", "starts_relaxed": {"by the learned potential": 48, "by DFT, until clearly higher": 2}, "in_PBE0-D3(BJ)": {"bonds_to_the_centre": [{"ligand": "OiPr", "count": 3, "distances_Å": {"B–O": 1.364}, "bond_order": 1.07, "relaxed_force_constant_N_per_m": 602, "ligand's_intrinsic_charge_e": -0.22}], "angles_degrees": {"O–B–O": [120]}, "centre's_charge_e": {"intrinsic": 0.66, "Bader": 2.38}, "dipole_moment_D": 0.06, "highest_filled_level_eV": -7.9, "orbital_gap_eV": 7.71, "zero_point_energy_kJ_per_mol": 793.7, "entropy_at_298_K_J_per_mol_K": 528, "strongest_harmonic_infrared_bands_[cm⁻¹,km/mol]": [[1161, 260], [1368, 554], [1408, 219], [1442, 819], [3134, 272]], "atoms_Å": "B 0.000 0.000 0.000; C -1.030 2.892 -0.796; C -1.024 1.575 -1.545; C -2.191 1.446 -2.498; O -1.111 0.496 -0.617; H -1.949 2.991 -0.215; H -0.971 3.730 -1.494; H -0.178 2.950 -0.119; H -0.085 1.484 -2.099; H -2.163 2.240 -3.246; H -2.164 0.485 -3.012; H -3.135 1.517 -1.953; C 2.590 0.746 1.672; C 2.407 0.031 0.349; C 3.565 0.257 -0.596; O 1.230 0.510 -0.296; H 1.737 0.562 2.327; H 3.491 0.394 2.177; H 2.683 1.822 1.509; H 2.290 -1.041 0.537; H 4.494 -0.112 -0.158; H 3.398 -0.262 -1.541; H 3.680 1.323 -0.805; C -1.173 -2.987 1.681; C -1.390 -1.555 1.251; C -2.018 -0.711 2.341; O -0.117 -1.017 0.901; H -0.516 -3.025 2.553; H -2.123 -3.457 1.943; H -0.711 -3.565 0.879; H -2.034 -1.531 0.367; H -1.377 -0.701 3.226; H -2.158 0.314 1.998; H -2.992 -1.113 2.626"}}, {"species": "H2O", "name": "water", "formula": "H2O", "smiles": "O", "spin": "singlet"}, {"species": "B(OH)(OiPr)2", "name": "hydroxydiisopropoxyborane", "formula": "C6H15BO3", "spin": "singlet", "starts_relaxed": {"by the learned potential": 40, "by DFT, until clearly higher": 2}, "in_PBE0-D3(BJ)": {"bonds_to_the_centre": [{"ligand": "OH", "count": 1, "distances_Å": {"B–O": 1.371}, "bond_order": 1.08, "relaxed_force_constant_N_per_m": 596, "ligand's_intrinsic_charge_e": -0.24}, {"ligand": "OiPr", "count": 2, "distances_Å": {"B–O": 1.36}, "bond_order": 1.08, "relaxed_force_constant_N_per_m": 617, "ligand's_intrinsic_charge_e": -0.22}], "angles_degrees": {"O–B–O": [119, 121]}, "centre's_charge_e": {"intrinsic": 0.69, "Bader": 2.38}, "dipole_moment_D": 0.38, "highest_filled_level_eV": -8.0, "orbital_gap_eV": 7.8, "zero_point_energy_kJ_per_mol": 572.7, "entropy_at_298_K_J_per_mol_K": 457, "strongest_harmonic_infrared_bands_[cm⁻¹,km/mol]": [[1373, 228], [1409, 167], [1429, 382], [1471, 426], [3135, 177]], "atoms_Å": "B 0.000 0.000 0.000; O 1.161 -0.731 -0.004; H 1.135 -1.420 0.660; C 1.796 2.356 -1.169; C 0.832 1.385 -1.818; C 0.140 1.975 -3.025; O -0.181 1.019 -0.882; H 2.277 1.899 -0.304; H 2.574 2.652 -1.875; H 1.265 3.253 -0.844; H 1.377 0.483 -2.113; H 0.870 2.256 -3.785; H -0.554 1.256 -3.462; H -0.423 2.867 -2.740; C -3.256 -0.515 1.504; C -2.192 0.416 0.969; C -1.999 1.639 1.841; O -0.974 -0.323 0.898; H -2.990 -0.857 2.507; H -4.219 -0.004 1.558; H -3.364 -1.389 0.860; H -2.462 0.738 -0.042; H -1.703 1.340 2.849; H -1.227 2.287 1.426; H -2.926 2.211 1.909"}}, {"species": "iPrOH", "name": "isopropanol", "formula": "C3H8O", "smiles": "CC(C)O", "spin": "singlet"}], "run_times": ["search over shapes, conformers and spins, with the learned potential OrbMol-v2, 4 runs (3 to 34 atoms): 13 to 171 s each on 4 vCPUs (AMD EPYC).", "PBE0-D3(BJ) relaxations and vibrations, in the DFT code (34 atoms): 177 s on 16 vCPUs (AMD EPYC).", "single points in four functionals, with PBE0's charges and bond orders, in the DFT code, 2 runs (34 to 37 atoms): 129 to 179 s each on 16 vCPUs (AMD EPYC).", "PBE0-D3(BJ) relaxations and vibrations, in the DFT code, 2 runs (3 to 12 atoms): 7 to 21 s each on 4 vCPUs (AMD EPYC).", "single points in four functionals, with PBE0's charges and bond orders, in the DFT code, 2 runs (3 to 12 atoms): 13 to 40 s each on 4 vCPUs (AMD EPYC).", "PBE0-D3(BJ) relaxations and vibrations, in the DFT code (25 atoms): 182 s on 8 vCPUs (AMD EPYC).", "single points in four functionals, with PBE0's charges and bond orders, in the DFT code (25 atoms): 129 s on 8 vCPUs (AMD EPYC).", "CCSD(T) in a triple-zeta basis, and MP2 in a quadruple-zeta one, in the DFT code, 2 runs (34 to 37 atoms): 54 to 65 s each on one H200.", "CCSD(T) in a triple-zeta basis, and MP2 in a quadruple-zeta one, in the DFT code (3 atoms): 3 s on 4 vCPUs (AMD EPYC).", "CCSD(T) in a triple-zeta basis, and MP2 in a quadruple-zeta one, in the DFT code (25 atoms): 571 s on 32 vCPUs (AMD EPYC).", "CCSD(T) in a triple-zeta basis, and MP2 in a quadruple-zeta one, in the DFT code (12 atoms): 17 s on 8 vCPUs (AMD EPYC).", "search for the saddle point, with the learned potential OrbMol-v2 (37 atoms): 1,077 s on 4 vCPUs (AMD EPYC).", "PBE0-D3(BJ) saddle search and vibrations, in the DFT code (37 atoms): 225 s on 16 vCPUs (AMD EPYC)."]}